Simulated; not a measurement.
{"formula": "La2S3", "space_group": "Pnma", "property": "spin–orbit splittings at the band edges", "method": {"name": "r²SCAN with spin–orbit coupling", "program": "dft", "known_error": "In our tests on 11 semiconductors with no atom heavier than tellurium, r²SCAN's split-off energies were typically 5% under the measured ones (in Carrier and Wei, arXiv:cond-mat/0403409), while its gaps are usually too narrow, and its spin splittings have had only one test against measurement (Sakano et al., arXiv:1205.3005)."}, "notes": ["The bands, and so the gap, were made self-consistent with spin–orbit coupling, with no atom moved.", "The crystal has an inversion, which with time reversal keeps every level twofold, so no band's spins are split.", "The remaining notes are on the crystal's structure and ground state.", "A crystal with this formula and space group has been made, but this one began from another, predicted structure, and needn't have the same arrangement of atoms.", "The gap in r²SCAN+rVV10 is typically 20 to 30% too narrow, by our tests."], "caution": "The crystal's structure or ground state is in some doubt; see the notes after the results.", "values": {"r²SCAN_gap_without_the_coupling_eV": 1.15, "r²SCAN_gap_with_the_coupling_eV": 1.14, "valence_top_at": "Γ", "conduction_bottom_at": "Γ", "valence_spin_splitting_meV": 0, "valence_spin_splitting_coefficient_α_eV_Å": 0, "conduction_spin_splitting_meV": 0, "conduction_spin_splitting_coefficient_α_eV_Å": 0}, "measured": ["Measured on La2S3 (phase not stated): band gap 2.8 eV.", "Measured on La2S3 (phase not stated): band gap 3.0 eV."], "structure": {"cell": {"a": 11.174, "b": 4.121, "c": 10.866}, "sites": [["La", "4c", 0.0077, 0.25, 0.186], ["La", "4c", 0.1908, 0.25, 0.5071], ["S", "4c", 0.1207, 0.25, 0.9446], ["S", "4c", 0.2708, 0.25, 0.201], ["S", "4c", 0.4524, 0.25, 0.8735]], "relaxed_in": "r²SCAN+rVV10", "starting_structure": "a calculated one from the Alexandria database"}, "ground_state": {"method": "r²SCAN+rVV10", "program": "dft", "energy_above_hull_meV_per_atom": 6, "magnetic_order": "none"}, "notes_on_the_results": {"notes": ["Without the coupling, neither edge is a threefold level that lies clear of the other bands, so no split-off energy is given.", "The remaining notes are on the crystal's structure and ground state.", "The crystal lies 6 meV per atom above another structure of this formula, a measured one (COD 1527122) in space group Pnma too but with its atoms arranged differently."]}, "run_times": {"this_property": ["r²SCAN single point, 2 runs (20 atoms): 16 s (20 k-points) and 33 s (84 k-points) on 4 vCPUs (AMD EPYC).", "r²SCAN single point with band energies (20 atoms, 20 k-points, bands at 58 k-points): 16 s on 16 vCPUs (AMD EPYC).", "r²SCAN single point with band energies (20 atoms, 20 k-points, bands at 4 k-points): 17 s on 4 vCPUs (AMD EPYC).", "r²SCAN+SOC single point with band energies (20 atoms, 20 k-points, with a search for the band edges over many further k-points): 35 s on 16 vCPUs (AMD EPYC).", "Together these used 18 vCPU-minutes."]}}